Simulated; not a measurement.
{"formula": "Ti2V3Ru", "space_group": "R-3m", "property": "electric field gradients and quadrupole couplings", "method": {"name": "r²SCAN", "program": "dft", "known_error": "In our tests on 74 crystals, 83 quadrupole couplings of various elements lay typically 10% from the measured ones, and within 25% four times in five, though small ones can be far off."}, "notes": ["The gradients are for atoms at rest. Vzz is the tensor's principal value of largest size. A coupling is the size of eQVzz/h, for the isotope's tabulated quadrupole moment Q (Stone, IAEA, INDC(NDS)-0833, 2021)."], "caution": "Some of these results are doubtful; see the notes after them.", "values": {"sites": {"Ti": {"Vzz_1e21_V_per_m2": -1.64, "asymmetry": 0.0, "isotope": "49Ti", "quadrupole_coupling_size_MHz": 9.81, "highest_NQR_line_MHz": 2.1}, "V": {"Vzz_1e21_V_per_m2": 0.65, "asymmetry": 0.57, "Vzz_axis": "at right angles to c", "isotope": "51V", "quadrupole_coupling_size_MHz": 0.817, "highest_NQR_line_MHz": 0.169}, "Ru": {"Vzz_1e21_V_per_m2": 8.9, "asymmetry": 0.0, "isotope": "101Ru", "quadrupole_coupling_size_MHz": 99.0, "highest_NQR_line_MHz": 29.7}}}, "structure": {"cell": {"a": 5.034, "c": 12.107}, "sites": [["Ti", "6c", 0, 0, 0.3752], ["V", "9d", 0.5, 0, 0.5], ["Ru", "3a", 0, 0, 0]], "relaxed_in": "r²SCAN", "starting_structure": "a guess, made by putting other elements into a known structure and scaling its cell"}, "ground_state": {"method": "r²SCAN", "program": "dft", "energy_above_hull_meV_per_atom": 32, "magnetic_order": "none"}, "notes_on_the_results": {"notes": ["By Löwdin's projections, V's d orbitals hold 4.03 electrons, and dxy + dx²−y² − (dxz + dyz)/2 − dz² is +0.01, with z along the axis of Vzz. These counts move charge from anions to cations, so they compare only between sites with like neighbours, and to about 0.03 electron. A positive imbalance makes Vzz more positive, but uneven p orbitals, which aren't counted, often outweigh it.", "At Ti and Ru, a coarser mesh of k-points may change the gradient by up to a quarter, or by 0.04 × 10²¹ V/m² where it is small."]}, "run_times": {"this_property": ["r²SCAN single point with electric field gradients (6 atoms, 17×17×17 k-mesh): 14 s on 16 vCPUs (AMD EPYC).", "r²SCAN single point with electric field gradients (6 atoms, 13×13×13 k-mesh): 36 s on 4 vCPUs (Intel Xeon).", "r²SCAN single point (6 atoms, 1,024 k-points): 22 s on 4 vCPUs (Intel Xeon).", "Together these used 7.6 vCPU-minutes."]}}